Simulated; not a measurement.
{"formula": "ZrMn6Sn4Ge2", "space_group": "P6/mmm", "property": "Mössbauer parameters", "of": {"nucleus": "119Sn"}, "method": {"name": "r²SCAN", "program": "dft", "known_error": "In our tests its isomer shifts missed 27 measured ones by 0.12 mm/s on average, and its splittings were typically a quarter off, and too large for tin(II)."}, "notes": ["The parameters are for atoms at rest. Velocities are for the γ ray of 23.87 keV. The splitting has the sign of eQVzz, for the excited level's tabulated quadrupole moment Q of −132 mb (Stone, IAEA, INDC(NDS)-0833, 2021). A site's number counts its element's sites in the structure's order.", "The hyperfine field rests on the calculated magnetic order, leaves out its orbital and dipolar parts, and isn't given as a value. At Sb in Pd₂MnSb it was 15% too large (Phys. Rev. C 13, OSTI 7362589).", "The isomer shift is against CaSnO₃ or SnO₂, from the density at the nucleus by a straight line that is fitted to the measured shifts of 27 sites. How well it ranks similar crystals hasn't been tested.", "Spin–orbit coupling is left out, which can move the gradients at and beside Sn. In our tests it moved some heavy elements' by next to nothing, and Bi's in Bi₂Se₃ by over half.", "The gradients are those of the magnetic state, whose order, uneven filling of the orbitals or slight distortion can give a site a gradient or an asymmetry that the structure's symmetry forbids.", "The remaining notes are on the crystal's structure and ground state.", "r²SCAN puts grey tin, the reference for Sn, about 0.1 eV per atom too far below white tin, the metal (against the real difference in Mehl et al., arXiv:2010.07168). So a metal's formation energy can be about 0.1 eV too high for each Sn atom, as our fit to measured intermetallics also finds, with a wide scatter. That changes its energy above the hull only where elemental Sn is a competing phase.", "r²SCAN can give a metal moments that are too large, or that the real one lacks, and can choose the wrong order.", "r²SCAN's large moments on Mn made several metals' volumes over 5% too large in our tests."], "values": {"sites": {"Sn1": {"isomer_shift_mm_per_s": 1.98, "quadrupole_splitting_mm_per_s": 1.42, "Vzz_1e21_V_per_m2": -17.2, "asymmetry": 0, "Vzz_axis": "along c", "contact_hyperfine_field_T": null}, "Sn2": {"isomer_shift_mm_per_s": 1.85, "quadrupole_splitting_mm_per_s": 0.29, "Vzz_1e21_V_per_m2": -3.47, "asymmetry": 0, "Vzz_axis": "along c (along its bonds to Sn and Zr)", "contact_hyperfine_field_T": null}}, "mean_isomer_shift_mm_per_s": 1.91}, "structure": {"cell": {"a": 5.432, "c": 8.771}, "sites": [["Zr", "1a", 0, 0, 0], ["Mn", "6i", 0.5, 0, 0.2287], ["Sn", "2d", "1/3", "2/3", 0.5], ["Sn", "2e", 0, 0, 0.3309], ["Ge", "2c", "1/3", "2/3", 0]], "relaxed_in": "r²SCAN", "starting_structure": "a guess, made by putting other elements into another crystal's structure, and relaxing or resizing it with learned potentials"}, "ground_state": {"method": "r²SCAN", "program": "dft", "energy_above_hull_meV_per_atom": 34, "magnetic_order": "antiferromagnetic"}, "notes_on_the_results": {"notes": ["At Sn1 the calculation gives a contact hyperfine field of size 23.7 T.", "At Sn2, a coarser mesh of k-points changes the quadrupole splitting by 0.02 mm/s.", "At Sn2 the calculation gives a contact hyperfine field of size 24.6 T.", "By Löwdin's projections, Sn1's valence shell holds 1.52 s and 2.87 p electrons, of which the p orbital along the axis of Vzz holds 1.16 electrons, and the two across it 0.86 each on average; Sn2's valence shell holds 1.48 s and 3.03 p electrons, of which the p orbital along the axis of Vzz holds 0.99 electrons, and the two across it 1.02 each on average. These counts move charge from anions to cations, so they compare only between sites with like neighbours, and to about 0.03 electron. In our tests such counts followed large changes of a gradient, but not always those of about 10%. In a few test crystals an s electron was worth about +3.6 mm/s of shift, and a p electron −0.4."]}, "run_times": {"this_property": ["r²SCAN single point with electric field gradients, 2 runs (26 atoms, spin-polarised): 27 s (192 k-points) and 38 s (300 k-points) on 16 vCPUs (AMD EPYC).", "r²SCAN single point (26 atoms, 300 k-points, spin-polarised): 54 s on 16 vCPUs (AMD EPYC).", "Together these used 32 vCPU-minutes."]}}